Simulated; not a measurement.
{"formula": "LaY2ScO", "space_group": "P4/mmm", "property": "electric field gradients and quadrupole couplings", "method": {"name": "r²SCAN", "program": "dft", "known_error": "In our tests on 74 crystals, none a known magnet or with a U, 83 quadrupole couplings lay typically 10% from the measured ones, but small ones can be far off, and in four salts with nearly degenerate d orbitals Fe's Mössbauer splittings were mostly 1.6 to 3 times too large."}, "notes": ["The gradients are for atoms at rest. Vzz is the tensor's principal value of largest size. A coupling is the size of eQVzz/h, for the isotope's tabulated quadrupole moment Q (Stone, IAEA, INDC(NDS)-0833, 2021).", "The remaining notes are on the crystal's structure and ground state.", "r²SCAN can give a metal moments that are too large, or that the real one lacks, and can choose the wrong order."], "caution": "Some of these results are doubtful; see the notes after them.", "structure": {"cell": {"a": 4.801, "c": 5.322}, "sites": [["La", "1a", 0, 0, 0], ["Y", "2e", 0, 0.5, 0.5], ["Sc", "1c", 0.5, 0.5, 0], ["O", "1b", 0, 0, 0.5]], "relaxed_in": "r²SCAN", "starting_structure": "a calculated one from the Alexandria database"}, "values": {"sites": {"La": {"Vzz_1e21_V_per_m2": -11.1, "asymmetry": 0.18, "isotope": "139La", "quadrupole_coupling_size_MHz": 55.5, "highest_NQR_line_MHz": 11.9}, "Y": {"Vzz_1e21_V_per_m2": -7.54, "asymmetry": 0.03}, "Sc": {"Vzz_1e21_V_per_m2": -2.5, "asymmetry": 0.44, "Vzz_axis": "along c", "isotope": "45Sc", "quadrupole_coupling_size_MHz": 13.3, "highest_NQR_line_MHz": 2.79}, "O": {"Vzz_1e21_V_per_m2": -0.85, "asymmetry": 0.12, "isotope": "17O", "quadrupole_coupling_size_MHz": 0.524, "highest_NQR_line_MHz": 0.157}}}, "ground_state": {"method": "r²SCAN", "program": "dft", "energy_above_hull_meV_per_atom": 82, "magnetic_order": "antiferromagnetic"}, "notes_on_the_results": {"notes": ["At La, Y and O, a coarser mesh of k-points may change the gradient by up to a quarter, or by 0.04 × 10²¹ V/m² where it is small.", "The gradients are those of the magnetic state, whose order, uneven filling of the orbitals or slight distortion can give a site a gradient or an asymmetry that the structure's symmetry forbids. Where it makes a site's atoms differ, the largest is given. Vzz runs from −7.54 to −5.68 at Y. An NQR line leaves out the hyperfine field of that order, which would split it.", "The remaining notes are on the crystal's structure and ground state.", "In its magnetic order, a distortion strains the crystal by up to 1.1%, which is averaged out in the structure that is given."]}, "run_times": {"this_property": ["r²SCAN single point with electric field gradients, 2 runs (10 atoms, spin-polarised): 73 s (784 k-points) and 2.0 min (1,620 k-points) on 16 vCPUs (Intel Xeon)."]}}